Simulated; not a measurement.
{"material": "PtSn₄ on AlGaN₂(000-1)", "family": "contacts to nitride semiconductors", "design": {"semiconductor": "AlGaN2", "face": "(000-1)", "contact": "PtSn4"}, "name": "PtSn₄ on AlGaN₂(000-1)", "semiconductor": "AlGaN2", "semiconductor_face": "(000-1)", "contact": "PtSn4", "contact_structure": "relaxed from COD 1522862", "contact_space_group": "Ccce", "spin": "none, so any magnetic order is left out", "terminating_element": null, "segregated_element": null, "method": "Periodic cells of alternating semiconductor and contact, each with two interfaces and its own orientation of the contact, which takes the strain. The learned potential PET-MAD chose each cell's endings and arrangement. Our DFT code then relaxed all but the semiconductor's middle in r²SCAN (PAW, 480 eV). A barrier joins r²SCAN's Fermi level to the bulk's HSE06 band edges through the electrostatic potential in that middle, with spin–orbit coupling in the valence edge. It is the named face's, and the interface energy is the mean of that face's and the opposite one's. The interface energy is against the bulk semiconductor and the strained contact, whose strain energy is the learned potential's, at the chemical potentials given, which are in the middle of any range that is left free, and against the pure element for any added atoms. That with no reservoir has each cell at the potentials that favour it least, of those that the two crystals allow with the difference between the two mixed elements held as given. A relaxation has settled once its forces are under 0.12 eV/Å and the next step promises under 0.03 eV, or once they are under 0.35 eV/Å and two steps have gained under 0.03 eV.", "check_against_measurements": {"summary": "This method failed its comparison with measurements on such contacts. Against published electron barriers of 13 contacts on GaN and AlN, it was 1.16 eV off (root mean square), though studies of n-type and p-type layers differ by more than that among themselves. Within one study, the difference between two contacts was 1.00 eV off, which is worse than the 0.42 eV of predicting none. AlGaN₂, BN, most compounds and interface energies are unchecked. That comparison came before the search was made to favour stoichiometric faces, and a rerun of most of its cases was still worse than predicting none. The calculated gaps of GaN and AlN are 3.15 and 5.61 eV, against a measured 3.43 (Liu et al., MRS Proceedings) and 6.02 (Physical Review B 82, 075208, 2010). So these values are this method's, and aren't known to be a real contact's.", "properties": {}}, "notes": ["with one cell, the barrier is that of the arrangement found, and another search could give a different one", "across this face the ordered alloy is a stack of pure planes, and each face is tried with only three of its four endings, so which parent compound's layer the contact meets, and a surplus of up to a plane, needn't be a preference", "on this polar face the barrier is rough, as the potential's slope in the semiconductor's middle is followed in a straight line to the face", "every interface is clean and at 0 K; the search lets the outer 3 to 4 Å of each crystal mix, which for a reactive metal can take up most or all of the contact, as that may be only 11 Å thick", "the search is short and can miss the lowest arrangement, and the barriers have no image lowering or band bending", "the k-mesh is shifted to leave out the zone's centre, so states at a band's very edge aren't sampled; a negative barrier means that the Fermi level lies in the band, and its size is rough", "VASP supplied the band edges' small steps from the k-mesh to the true extrema, and the spin–orbit shift", "the two mixed elements' chemical potentials differ as the energies of formation of AlN and GaN do, or as nearly as the contact allows", "in choosing the cells, any more or less N than a stoichiometric face has was priced at whichever end of the semiconductor's range of chemical potentials favours it least", "AlGaN₂ is an ordered crystal, which stands for the alloy with equal parts", "the search could add or remove outer atoms, so the element that meets the contact needn't be the one that usually ends this face"], "electron_barrier_eV": 1.74, "hole_barrier_eV": 2.44, "hse06_band_gap_eV": 4.18, "interface_energy_J_per_m2": 1.92, "interface_energy_with_no_reservoir_J_per_m2": 2.06, "values_are": "means over the cells", "cells_without_a_result": 0, "barrier_standard_error_eV": 0.27, "barrier_standard_error_is": "from the 0.27 eV by which such a contact's cells usually scatter", "chemical_potentials_against_the_elements_eV": {"Al": -2.6, "Ga": -0.65, "N": -0.65, "Pt": -0.8, "Sn": -0.2}, "cells": [{"contact_face": "(001)", "contact_strains_percent": [-2.8, -5.3], "area_angstrom2": 34.3, "formula": "Al20Ga16N36Pt4Sn19", "electron_barrier_eV": 1.74, "hole_barrier_eV": 2.44, "interface_energy_J_per_m2": 1.92, "rough_electron_barrier_at_the_opposite_face_eV": 1.21, "k_mesh": [6, 6, 1], "largest_force_eV_per_angstrom": 0.051, "relaxation_settled": true, "thickest_mixed_layer_angstrom": 0.0, "contact_atoms": 23, "contact_atoms_over_3.6_angstrom_from_the_semiconductors": 16, "structure_from_the_learned_potential": {"lattice_angstrom": [[6.291, 0.0, 0.0], [3.145, 5.448, 0.0], [-2.253, -0.819, 39.198]], "species": ["Sn", "Sn", "Pt", "Sn", "Sn", "Sn", "N", "Al", "Al", "N", "N", "N", "Al", "Al", "Ga", "Ga", "N", "N", "Ga", "N", "N", "Ga", "Al", "Al", "Al", "Al", "N", "N", "N", "N", "Ga", "Ga", "Ga", "Ga", "N", "N", "N", "N", "Al", "Al", "Al", "Al", "N", "N", "N", "N", "Ga", "Ga", "Ga", "Ga", "N", "N", "N", "N", "Al", "Al", "Al", "Al", "N", "N", "N", "N", "Ga", "Ga", "Ga", "Ga", "N", "N", "N", "N", "Al", "Al", "Al", "Al", "N", "N", "N", "N", "Sn", "Sn", "Sn", "Sn", "Pt", "Sn", "Sn", "Sn", "Sn", "Pt", "Sn", "Sn", "Sn", "Sn", "Pt", "Sn", "Sn"], "cartesian_positions_angstrom": [[5.734, 3.463, -15.716], [2.391, 3.769, -15.516], [5.321, 0.926, -14.819], [3.824, 2.588, -13.216], [6.594, 5.025, -13.241], [0.898, 1.212, -12.935], [1.632, 0.896, -9.842], [6.317, 5.419, -10.439], [4.68, 2.724, -10.465], [3.106, 3.659, -9.967], [4.729, 0.912, -9.926], [6.266, 3.601, -9.92], [3.19, 5.5, -10.469], [1.542, 2.687, -10.488], [4.724, 0.908, -7.915], [6.285, 3.62, -7.917], [1.572, 2.728, -7.284], [0.005, 0.001, -7.288], [3.13, 3.641, -7.939], [6.309, 5.433, -7.277], [4.701, 2.727, -7.299], [1.594, 0.904, -7.885], [0.002, -0.001, -5.372], [7.865, 2.725, -5.37], [6.298, 5.443, -5.366], [4.714, 2.725, -5.376], [4.72, 0.909, -4.823], [6.288, 3.627, -4.823], [1.576, 0.906, -4.826], [3.145, 3.632, -4.822], [4.718, 0.908, -2.846], [6.291, 3.632, -2.846], [1.573, 0.908, -2.846], [3.145, 3.632, -2.846], [0.0, 0.0, -2.178], [7.864, 2.724, -2.178], [6.291, 5.448, -2.178], [4.718, 2.724, -2.178], [0.0, 0.0, -0.286], [7.864, 2.724, -0.286], [6.291, 5.448, -0.286], [4.718, 2.724, -0.286], [4.718, 0.908, 0.286], [6.291, 3.632, 0.286], [1.573, 0.908, 0.286], [3.145, 3.632, 0.286], [4.718, 0.908, 2.252], [6.291, 3.632, 2.252], [1.573, 0.908, 2.252], [3.145, 3.632, 2.252], [0.0, 0.0, 2.919], [7.864, 2.724, 2.919], [6.291, 5.448, 2.919], [4.718, 2.724, 2.919], [0.001, 0.001, 4.806], [7.865, 2.724, 4.804], [6.292, 5.449, 4.806], [4.719, 2.724, 4.806], [4.718, 0.908, 5.394], [6.292, 3.632, 5.392], [1.573, 0.909, 5.393], [3.145, 3.632, 5.391], [6.292, 3.633, 7.341], [3.144, 3.633, 7.34], [4.718, 0.909, 7.345], [1.573, 0.911, 7.344], [6.288, 5.446, 8.022], [0.002, -0.001, 8.023], [4.717, 2.729, 8.023], [7.864, 2.728, 8.034], [6.294, 5.45, 9.898], [6.29, 0.004, 9.899], [4.719, 2.723, 9.899], [1.574, 2.726, 9.914], [4.717, 0.909, 10.46], [1.573, 0.912, 10.493], [6.293, 3.629, 10.512], [3.144, 3.632, 10.514], [4.711, 0.939, 12.656], [1.598, 0.828, 12.692], [6.191, 3.68, 12.704], [3.24, 3.697, 12.704], [7.866, 2.799, 14.638], [7.92, 5.357, 15.667], [1.457, 0.233, 15.829], [6.174, 2.968, 16.781], [3.316, 2.582, 16.735], [3.188, 0.054, 17.998], [0.908, 1.207, 19.014], [8.609, 4.326, 18.975], [3.893, 1.628, 20.162], [5.648, 3.949, 20.199], [7.923, 2.804, 21.213], [8.009, 5.304, 22.362], [1.408, 0.301, 22.289]]}, "structure_relaxed_in_r2scan": {"lattice_angstrom": [[6.291, 0.0, 0.0], [3.145, 5.448, 0.0], [-2.227, -0.87, 39.274]], "species": ["Sn", "Sn", "Pt", "Sn", "Sn", "Sn", "N", "Al", "Al", "N", "N", "N", "Al", "Al", "Ga", "Ga", "N", "N", "Ga", "N", "N", "Ga", "Al", "Al", "Al", "Al", "N", "N", "N", "N", "Ga", "Ga", "Ga", "Ga", "N", "N", "N", "N", "Al", "Al", "Al", "Al", "N", "N", "N", "N", "Ga", "Ga", "Ga", "Ga", "N", "N", "N", "N", "Al", "Al", "Al", "Al", "N", "N", "N", "N", "Ga", "Ga", "Ga", "Ga", "N", "N", "N", "N", "Al", "Al", "Al", "Al", "N", "N", "N", "N", "Sn", "Sn", "Sn", "Sn", "Pt", "Sn", "Sn", "Sn", "Sn", "Pt", "Sn", "Sn", "Sn", "Sn", "Pt", "Sn", "Sn"], "cartesian_positions_angstrom": [[5.719, 3.567, -15.704], [2.372, 3.86, -15.553], [5.27, 1.02, -14.852], [3.785, 2.657, -13.234], [6.522, 5.138, -13.241], [0.801, 1.211, -12.938], [1.635, 0.882, -9.842], [6.33, 5.414, -10.472], [4.683, 2.714, -10.517], [3.107, 3.648, -9.961], [4.733, 0.91, -9.906], [6.268, 3.598, -9.918], [3.186, 5.496, -10.498], [1.535, 2.671, -10.512], [4.726, 0.906, -7.934], [6.284, 3.617, -7.939], [1.573, 2.724, -7.277], [0.007, -0.004, -7.278], [3.132, 3.637, -7.963], [6.314, 5.428, -7.265], [4.702, 2.726, -7.286], [1.599, 0.897, -7.905], [0.002, -0.004, -5.381], [7.865, 2.723, -5.38], [6.299, 5.44, -5.374], [4.714, 2.723, -5.384], [4.722, 0.908, -4.81], [6.29, 3.625, -4.809], [1.577, 0.905, -4.813], [3.145, 3.63, -4.808], [4.718, 0.908, -2.846], [6.291, 3.632, -2.846], [1.573, 0.908, -2.846], [3.145, 3.632, -2.846], [0.0, 0.0, -2.178], [7.864, 2.724, -2.178], [6.291, 5.448, -2.178], [4.718, 2.724, -2.178], [0.0, 0.0, -0.286], [7.864, 2.724, -0.286], [6.291, 5.448, -0.286], [4.718, 2.724, -0.286], [4.718, 0.908, 0.286], [6.291, 3.632, 0.286], [1.573, 0.908, 0.286], [3.145, 3.632, 0.286], [4.718, 0.908, 2.252], [6.291, 3.632, 2.252], [1.573, 0.908, 2.252], [3.145, 3.632, 2.252], [0.0, 0.0, 2.919], [7.864, 2.724, 2.919], [6.291, 5.448, 2.919], [4.718, 2.724, 2.919], [0.0, -0.001, 4.815], [7.864, 2.721, 4.813], [6.291, 5.447, 4.815], [4.718, 2.721, 4.813], [4.719, 0.906, 5.386], [6.291, 3.629, 5.382], [1.573, 0.907, 5.386], [3.146, 3.629, 5.382], [6.292, 3.627, 7.344], [3.146, 3.627, 7.344], [4.72, 0.904, 7.354], [1.574, 0.905, 7.353], [6.291, 5.439, 8.002], [0.003, -0.008, 8.003], [4.718, 2.724, 8.008], [7.865, 2.724, 8.011], [6.294, 5.439, 9.897], [6.294, -0.005, 9.9], [4.72, 2.716, 9.906], [1.573, 2.718, 9.911], [4.721, 0.9, 10.43], [1.577, 0.905, 10.445], [6.294, 3.621, 10.489], [3.144, 3.624, 10.493], [4.71, 0.887, 12.657], [1.617, 0.86, 12.706], [6.192, 3.669, 12.746], [3.222, 3.697, 12.731], [7.882, 2.849, 14.748], [7.915, 5.428, 15.706], [1.468, 0.241, 15.833], [6.169, 3.042, 16.838], [3.329, 2.579, 16.81], [3.189, 0.089, 18.072], [0.898, 1.255, 19.068], [8.599, 4.332, 19.032], [3.874, 1.642, 20.232], [5.624, 3.988, 20.245], [7.896, 2.836, 21.273], [7.999, 5.326, 22.438], [1.39, 0.327, 22.349]]}}], "notes_on_the_results": {"notes": ["the search could add or remove atoms at the chemical potentials given, as if from a reservoir, and the interface energy includes what that gained; had the two crystals been their only source, with pure elements left over or the alloy's proportions shifted, the same cells would give 2.06 J/m², or less if those elements reacted in turn"]}, "run_times": ["structure search with the learned potential PET-MAD (95 atoms): 405 s on 16 vCPUs (Intel Xeon).", "r²SCAN relaxation in our DFT code (95 atoms): 298 s on 16 vCPUs (Intel Xeon).", "r²SCAN single point in our DFT code (95 atoms): 420 s on 16 vCPUs (Intel Xeon)."]}